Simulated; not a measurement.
{"formula": "BaCa2SbP", "space_group": "P4mm", "property": "lattice thermal conductivity", "of": {"temperature_K": 600}, "method": {"name": "the phonons' Boltzmann equation with three-phonon, four-phonon and isotope scattering, and wave-like tunnelling between branches, on forces from r²SCAN+rVV10", "program": "The DFT code, phono3py 4.13 and FourPhonon 1.3, with our own scripts for the force constants", "known_error": "In our test of r²SCAN near 300 K on 7 crystals with such strongly damped phonons, it was typically a factor of 1.4 from the measured value, and mostly too low."}, "notes": ["The crystal is taken as perfectly ordered, and any mixing of its elements on one kind of site, as in a solid solution, would usually lower the conductivity, and greatly if their masses differ widely.", "The conductivity is a mean over directions, for the perfect lattice as it is at 0 K, whether or not that survives to this temperature.", "The force constants were fitted to the forces in 138 randomly displaced supercells, with Born charges found by perturbation theory with r²SCAN.", "The strongest bonds set the cubic forces' share, which says little of a loosely held atom.", "The carriers' medians are weighted by the heat that each mode carries, and that of the free path needn't be the product of the other two. These medians follow whichever modes still carry the heat, so more scattering can raise them.", "Branches are counted from the lowest at each wavevector.", "The phonons' mesh has 2,475 wavevectors, and a listed mode's share of the heat is that of all its equivalent wavevectors together. The modes nearest Γ also stand for the longer waves that the mesh misses, so their shares, and those of the lowest frequencies, depend on the mesh. The four-phonon rates are sampled at random, so the lifetime and share of a mode that is scattered mostly that way can be far off.", "Tunnelling between branches is in the conductivity, and is left out of the shares of the heat and of the medians.", "Wavevectors q are in the reciprocal axes of the conventional cell.", "The values leave out spin–orbit coupling.", "The remaining notes are on the crystal's structure and ground state.", "The gap in r²SCAN+rVV10 is typically 20 to 30% too narrow, by our tests."], "caution": "Some of these results are doubtful; see the notes after them.", "values": {"conductivity_W_per_m_K": 1.2, "conductivity_by_axis_W_per_m_K": {"a": 1.5, "b": 1.5, "c": 0.79}, "isotopically_pure_conductivity_W_per_m_K": 1.2, "conductivity_in_100_nm_grains_W_per_m_K": 0.99, "conductivity_by_axis_within_one_100_nm_grain_W_per_m_K": {"a": 1.2, "b": 1.2, "c": 0.47}, "frequency_below_which_heat_is_carried_in_100_nm_grains_cm-1": {"50%": 55, "90%": 260}, "percent_of_heat_by_the_lowest_three_branches_in_100_nm_grains": 53, "lattice_thermal_diffusivity_mm2_per_s": 1.2, "isochoric_heat_capacity_MJ_per_m3_K": 1.08, "heat_carriers": {"median_free_path_nm": 8.3, "median_speed_km_per_s": 1.9, "median_lifetime_ps": 4.4, "percent_of_heat_capacity_that_carries_half_the_heat": 2.4}, "frequency_below_which_heat_is_carried_cm-1": {"50%": 39, "90%": 241}, "percent_of_heat_by_frequency_cm-1": {"0 to 50": 59, "50 to 100": 10, "100 to 150": 7, "150 to 200": 12, "200 to 250": 4, "250 to 300": 5, "over 300": 4}, "percent_of_heat_by_branch": {"1": 23, "2": 20, "3": 21, "4": 3, "5": 2, "6": 1, "7 to 15": 32}, "modes_that_carry_the_most_heat": [{"branch": 3, "at": "q = (0, 0, 1/11)", "equivalent_wavevectors": 2, "frequency_cm-1": 15, "speed_km_per_s": 3.3, "lifetime_ps": 120, "percent_of_heat": 4.2}, {"branch": 3, "at": "q = (1/15, 0, 1/11)", "equivalent_wavevectors": 8, "frequency_cm-1": 22, "speed_km_per_s": 3.7, "lifetime_ps": 20, "percent_of_heat": 2.7}, {"branch": 1, "at": "q = (1/15, 0, 0)", "equivalent_wavevectors": 4, "frequency_cm-1": 7, "speed_km_per_s": 1.7, "lifetime_ps": 170, "percent_of_heat": 2.6}, {"branch": 3, "at": "q = (1/15, 0, 0)", "equivalent_wavevectors": 4, "frequency_cm-1": 18, "speed_km_per_s": 4.1, "lifetime_ps": 25, "percent_of_heat": 2.4}, {"branch": 1, "at": "q = (1/15, 0, 1/11)", "equivalent_wavevectors": 8, "frequency_cm-1": 11, "speed_km_per_s": 1.8, "lifetime_ps": 55, "percent_of_heat": 1.8}, {"branch": 2, "at": "q = (1/15, 1/15, 1/11)", "equivalent_wavevectors": 8, "frequency_cm-1": 18, "speed_km_per_s": 2.5, "lifetime_ps": 32, "percent_of_heat": 1.8}, {"branch": 2, "at": "q = (0, 0, 1/11)", "equivalent_wavevectors": 2, "frequency_cm-1": 7, "speed_km_per_s": 1.5, "lifetime_ps": 260, "percent_of_heat": 1.7}, {"branch": 1, "at": "q = (0, 0, 1/11)", "equivalent_wavevectors": 2, "frequency_cm-1": 7, "speed_km_per_s": 1.5, "lifetime_ps": 260, "percent_of_heat": 1.7}], "heat_capacity_weighted_anharmonic_linewidth_percent_of_frequency": 5.1, "cubic_forces_at_classical_thermal_displacements_percent_of_harmonic": 28, "four_phonon_percent_of_heat_carrying_phonons_scattering": 20, "tunnelling_percent_of_conductivity": 9}, "structure": {"cell": {"a": 5.225, "c": 6.904}, "sites": [["Ba", "1a", 0, 0, 0], ["Ca", "2c", 0.5, 0, 0.4336], ["Sb", "1b", 0.5, 0.5, 0.1533], ["P", "1a", 0, 0, 0.5569]], "relaxed_in": "r²SCAN+rVV10", "starting_structure": "a calculated one from the Alexandria database"}, "ground_state": {"method": "r²SCAN+rVV10", "program": "dft", "energy_above_hull_meV_per_atom": 89, "magnetic_order": "none"}, "notes_on_the_results": {"notes": ["The conductivity would be 28% higher without four-phonon scattering, and 2% lower in the relaxation-time approximation.", "Our own correction for the longest sound waves, which phono3py's mesh samples poorly, gives 9% of the conductivity.", "The grains' walls are taken to scatter every phonon. The conductivity in grains includes 0.12 W/(m K) of tunnelling, which was calculated again with the walls' scattering added to the modes' widths. The values by axis within one grain include tunnelling.", "Tunnelling isn't calculated again for the mean values without four-phonon scattering and with one isotope of each element, but is held at 0.12 W/(m K).", "By the fitted force constants, the lowest optical mode at Γ is 58 cm⁻¹, moving the atoms mostly perpendicular to c, with 62% of its kinetic energy on Ba, 23% on Sb and 12% on Ca; and the lowest mode of the waves that double the cell, at Z, is 24 cm⁻¹, moving the atoms mostly perpendicular to c, with 39% of its kinetic energy on Sb, 32% on Ba and 22% on Ca. Under 40 cm⁻¹ the fit can be off by tens of cm⁻¹, and can hide a weak instability. A mode can be low because its atoms are heavy, so these shares needn't show which atom is held most loosely.", "At 600 K its phonons are strongly damped. Heat then also shifts their frequencies, which is left out, and can change the value by a third or more.", "A separate calculation of its harmonic spectrum, by frozen waves, found no imaginary mode at its own wavevectors."]}, "run_times": {"this_property": ["Drawing of randomly displaced supercells: 1 s on 4 vCPUs (Intel Xeon).", "r²SCAN+rVV10 single point, 86 runs: from 4 s (25 atoms, 8 k-points) to 23 s (30 atoms, 18 k-points) on 16 vCPUs, summing to 12 min.", "r²SCAN+rVV10 single point, 56 runs: from 9 s (20 atoms, 2×2×2 k-mesh) to 41 s (20 atoms, 12 k-points) on 4 vCPUs, summing to 21 min.", "r²SCAN DFPT permittivity and Born charges with their ground state (5 atoms, 72 k-points, further k-points of its own for the field's response): 21 s on 4 vCPUs (AMD EPYC).", "phono3py and FourPhonon, phonon Boltzmann transport with three-phonon scattering and randomly sampled four-phonon processes, after a fit of force constants to given forces (5 atoms, 2,475 three-phonon q-points): 3.0 min on 16 vCPUs (AMD EPYC).", "Together these used 5.4 vCPU-hours."]}}